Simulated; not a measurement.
{"material": "amorphous Ti₀.₈Ho₀.₂O₁.₁₆N₀.₅ on 4H-SiC", "family": "amorphous insulators on GaN and silicon carbide", "design": {"channel": "4H-SiC", "host": "Ti", "guest": "Ho", "share": 0.2, "nitrogen": 0.3}, "what": "one periodic stack of amorphous Ti₀.₈Ho₀.₂O₁.₁₆N₀.₅ and 4H-SiC(0001), with two interfaces", "formula": "Ho8Ti30C120H24N22O51Si120", "method": "Quenched from the melt with the learned potential PET-MAD, and partly relaxed in r²SCAN (our DFT code) with the channel's inner planes held. The barriers use this stack's line-up, HSE06 edges for the channel, and dielectric-dependent PBE0 edges for the vibrating glass. The channel is two mirrored halves, whose backs are capped with hydrogen and face each other across a gap.", "check_against_measurements": {"summary": "Barriers for holes were compared with 18 photoemission values from three groups, mostly of simple oxides on GaN. A change of insulator within one group's values was 0.63 eV off, against 1.03 eV for predicting no change, but among the metal oxides alone it was hardly better than predicting no change. Barriers for electrons failed the same check (1.6 eV off, no better than no change), and oxynitrides, the interface's own dipole and the other properties are unchecked.", "properties": {"barrier for holes": {"bar": "missed, with an error in a change of 0.63 eV, where 0.5 was allowed and predicting no change gives 1.03", "least_change_taken_as_resolved": "0.65 eV"}}, "failed": {"barrier for electrons": "an error in a change of 1.63 eV, against a bar of 0.50 and 1.60 for predicting no change"}}, "known_limit": "Against 12 measured cases on GaN and SiC, ten of this method's conduction edges were within about 0.8 eV, as often high as low. MgO's was about 3 eV too low, and that of an oxide of Al and Ti 1.5 eV too high. So a change in the barrier for electrons between insulators was no better than predicting none. Where our DFT code holds a lanthanide's 4f shell in the core, it uses pslibrary's PAW files with an added f projector. That projector was set by agreement with VASP, so a repeat in VASP isn't wholly independent.", "caveats": ["The learned potential treated Ho as Y. DFT has Ho with its 4f shell in the core, so the edges leave out any 4f levels.", "By our own rule, a cell is partly crystallised if its cations' strongest Bragg peak is over half a perfect crystal's. Glassy ones have 0.15 to 0.4 of it, and some lie between.", "The hybrid's gaps of these glasses can miss those of real films by about 2 eV either way. Silica's is 9.9 eV against a measured 8.9 (Afanas'ev and Stesmans, 2000), and MgO's barriers on GaN are 2.3 eV for holes and 0.1 for electrons, against a measured 1.2 and 2.8 (Supardan and colleagues, 2019)."], "quench_ps": 13.8, "partly_crystallised": false, "strongest_bragg_peak_of_the_cations": 0.214, "barriers_ev": {"electrons": -0.834, "holes": 1.063}, "r2scan_gap_at_one_k_point_ev": 1.622, "largest_force_left_ev_angstrom": 0.097, "structure_from_learned_potential": {"lattice_angstrom": [[9.228, 5.328, 0.0], [-9.228, 5.328, 0.0], [0.0, 0.0, 43.89]], "sites_fractional": [["Si", 0.0008, 0.5016, 0.6242], ["Si", 0.1703, 0.8361, 0.6248], ["Si", 0.0007, 0.0017, 0.6258], ["Si", 0.164, 0.3367, 0.6263], ["Si", 0.3307, 0.6681, 0.6254], ["Si", 0.3315, 0.1668, 0.6244], ["Si", 0.4975, 0.5042, 0.6241], ["Si", 0.6676, 0.8337, 0.6241], ["Si", 0.4991, 0.999, 0.6238], ["Si", 0.6664, 0.3297, 0.624], ["Si", 0.8314, 0.6669, 0.6241], ["Si", 0.8336, 0.1658, 0.6246], ["C", 0.1663, 0.6687, 0.61], ["C", 0.3344, 0.0019, 0.6096], ["C", 0.1657, 0.1699, 0.611], ["C", 0.33, 0.501, 0.6105], ["C", 0.4993, 0.8325, 0.6104], ["C", 0.5003, 0.3353, 0.6112], ["C", 0.666, 0.6672, 0.6093], ["C", 0.8342, 0.9999, 0.6102], ["C", 0.6661, 0.1651, 0.6096], ["C", 0.8322, 0.4994, 0.6108], ["C", 0.0011, 0.8341, 0.611], ["C", 0.9988, 0.334, 0.6102], ["Si", 0.1668, 0.6671, 0.5672], ["Si", 0.3334, 0.0002, 0.5669], ["Si", 0.1661, 0.1674, 0.5677], ["Si", 0.3323, 0.5, 0.5674], ["Si", 0.4998, 0.833, 0.5672], ["Si", 0.5, 0.3337, 0.5674], ["Si", 0.6665, 0.6669, 0.5668], ["Si", 0.8337, 0.9999, 0.5673], ["Si", 0.6666, 0.1663, 0.5669], ["Si", 0.8331, 0.4998, 0.5672], ["Si", 0.0003, 0.8336, 0.5675], ["Si", 0.0001, 0.3334, 0.5673], ["C", 0.1667, 0.5, 0.5528], ["C", 0.3333, 0.8333, 0.5528], ["C", 0.1667, 1.0, 0.5528], ["C", 0.3333, 0.3333, 0.5528], ["C", 0.5, 0.6667, 0.5528], ["C", 0.5, 0.1667, 0.5528], ["C", 0.6667, 0.5, 0.5528], ["C", 0.8333, 0.8333, 0.5528], ["C", 0.6667, 1.0, 0.5528], ["C", 0.8333, 0.3333, 0.5528], ["C", 0.0, 0.6667, 0.5528], ["C", 0.0, 0.1667, 0.5528], ["Si", 0.1667, 0.5, 0.5097], ["Si", 0.3333, 0.8333, 0.5097], ["Si", 0.1667, 1.0, 0.5097], ["Si", 0.3333, 0.3333, 0.5097], ["Si", 0.5, 0.6667, 0.5097], ["Si", 0.5, 0.1667, 0.5097], ["Si", 0.6667, 0.5, 0.5097], ["Si", 0.8333, 0.8333, 0.5097], ["Si", 0.6667, 1.0, 0.5097], ["Si", 0.8333, 0.3333, 0.5097], ["Si", 0.0, 0.6667, 0.5097], ["Si", 0.0, 0.1667, 0.5097], ["C", 0.1667, 0.6667, 0.4953], ["C", 0.3333, 0.0, 0.4953], ["C", 0.1667, 0.1667, 0.4953], ["C", 0.3333, 0.5, 0.4953], ["C", 0.5, 0.8333, 0.4953], ["C", 0.5, 0.3333, 0.4953], ["C", 0.6667, 0.6667, 0.4953], ["C", 0.8333, 0.0, 0.4953], ["C", 0.6667, 0.1667, 0.4953], ["C", 0.8333, 0.5, 0.4953], ["C", 0.0, 0.8333, 0.4953], ["C", 0.0, 0.3333, 0.4953], ["Si", 0.1667, 0.6667, 0.4523], ["Si", 0.3333, 0.0, 0.4523], ["Si", 0.1667, 0.1667, 0.4523], ["Si", 0.3333, 0.5, 0.4523], ["Si", 0.5, 0.8333, 0.4523], ["Si", 0.5, 0.3333, 0.4523], ["Si", 0.6667, 0.6667, 0.4523], ["Si", 0.8333, 0.0, 0.4523], ["Si", 0.6667, 0.1667, 0.4523], ["Si", 0.8333, 0.5, 0.4523], ["Si", 0.0, 0.8333, 0.4523], ["Si", 0.0, 0.3333, 0.4523], ["C", 1.0, 0.5, 0.4381], ["C", 0.1667, 0.8333, 0.4381], ["C", 0.0, 0.0, 0.4381], ["C", 0.1667, 0.3333, 0.4381], ["C", 0.3333, 0.6667, 0.4381], ["C", 0.3333, 0.1667, 0.4381], ["C", 0.5, 0.5, 0.4381], ["C", 0.6667, 0.8333, 0.4381], ["C", 0.5, 1.0, 0.4381], ["C", 0.6667, 0.3333, 0.4381], ["C", 0.8333, 0.6667, 0.4381], ["C", 0.8333, 0.1667, 0.4381], ["Si", 1.0, 0.5, 0.3949], ["Si", 0.1667, 0.8333, 0.3949], ["Si", 0.0, 0.0, 0.3949], ["Si", 0.1667, 0.3333, 0.3949], ["Si", 0.3333, 0.6667, 0.3949], ["Si", 0.3333, 0.1667, 0.3949], ["Si", 0.5, 0.5, 0.3949], ["Si", 0.6667, 0.8333, 0.3949], ["Si", 0.5, 1.0, 0.3949], ["Si", 0.6667, 0.3333, 0.3949], ["Si", 0.8333, 0.6667, 0.3949], ["Si", 0.8333, 0.1667, 0.3949], ["C", 0.1667, 0.6667, 0.3805], ["C", 0.3333, 0.0, 0.3805], ["C", 0.1667, 0.1667, 0.3805], ["C", 0.3333, 0.5, 0.3805], ["C", 0.5, 0.8333, 0.3805], ["C", 0.5, 0.3333, 0.3805], ["C", 0.6667, 0.6667, 0.3805], ["C", 0.8333, 0.0, 0.3805], ["C", 0.6667, 0.1667, 0.3805], ["C", 0.8333, 0.5, 0.3805], ["C", 0.0, 0.8333, 0.3805], ["C", 0.0, 0.3333, 0.3805], ["H", 0.1667, 0.6667, 0.3562], ["H", 0.3333, 0.0, 0.3562], ["H", 0.1667, 0.1667, 0.3562], ["H", 0.3333, 0.5, 0.3562], ["H", 0.5, 0.8333, 0.3562], ["H", 0.5, 0.3333, 0.3562], ["H", 0.6667, 0.6667, 0.3562], ["H", 0.8333, 0.0, 0.3562], ["H", 0.6667, 0.1667, 0.3562], ["H", 0.8333, 0.5, 0.3562], ["H", 0.0, 0.8333, 0.3562], ["H", 0.0, 0.3333, 0.3562], ["Si", 0.0011, 0.5045, 0.9989], ["Si", 0.17, 0.8345, 0.999], ["Si", 0.0022, 0.0031, 0.9999], ["Si", 0.1658, 0.3337, 0.999], ["Si", 0.3334, 0.6691, 0.9999], ["Si", 0.3362, 0.1734, 0.9979], ["Si", 0.4983, 0.5017, 0.0006], ["Si", 0.6671, 0.8355, 0.9994], ["Si", 0.5033, 0.0076, 0.9996], ["Si", 0.6671, 0.3404, 0.9993], ["Si", 0.8347, 0.6693, 0.0009], ["Si", 0.8331, 0.1757, 0.9986], ["C", 0.1673, 0.6686, 0.0145], ["C", 0.3346, 0.0045, 0.0128], ["C", 0.168, 0.1679, 0.0137], ["C", 0.332, 0.5014, 0.0144], ["C", 0.5019, 0.8382, 0.0136], ["C", 0.5004, 0.3364, 0.0143], ["C", 0.6676, 0.6694, 0.0145], ["C", 0.8342, 0.0053, 0.0125], ["C", 0.668, 0.1733, 0.0143], ["C", 0.8346, 0.5035, 0.0141], ["C", 0.0023, 0.8363, 0.0139], ["C", 0.0002, 0.3372, 0.0138], ["Si", 0.1666, 0.6666, 0.0572], ["Si", 0.3335, 0.0009, 0.0566], ["Si", 0.1671, 0.1668, 0.0569], ["Si", 0.3327, 0.5, 0.0572], ["Si", 0.5004, 0.8343, 0.057], ["Si", 0.4999, 0.3334, 0.0572], ["Si", 0.6667, 0.6671, 0.0575], ["Si", 0.8335, 0.0014, 0.0567], ["Si", 0.6671, 0.168, 0.0572], ["Si", 0.8335, 0.5003, 0.0572], ["Si", 0.0007, 0.8339, 0.0572], ["Si", 1.0, 0.3341, 0.0569], ["C", 0.1667, 0.5, 0.0716], ["C", 0.3333, 0.8333, 0.0716], ["C", 0.1667, 1.0, 0.0716], ["C", 0.3333, 0.3333, 0.0716], ["C", 0.5, 0.6667, 0.0716], ["C", 0.5, 0.1667, 0.0716], ["C", 0.6667, 0.5, 0.0716], ["C", 0.8333, 0.8333, 0.0716], ["C", 0.6667, 1.0, 0.0716], ["C", 0.8333, 0.3333, 0.0716], ["C", 0.0, 0.6667, 0.0716], ["C", 0.0, 0.1667, 0.0716], ["Si", 0.1667, 0.5, 0.1147], ["Si", 0.3333, 0.8333, 0.1147], ["Si", 0.1667, 1.0, 0.1147], ["Si", 0.3333, 0.3333, 0.1147], ["Si", 0.5, 0.6667, 0.1147], ["Si", 0.5, 0.1667, 0.1147], ["Si", 0.6667, 0.5, 0.1147], ["Si", 0.8333, 0.8333, 0.1147], ["Si", 0.6667, 1.0, 0.1147], ["Si", 0.8333, 0.3333, 0.1147], ["Si", 0.0, 0.6667, 0.1147], ["Si", 0.0, 0.1667, 0.1147], ["C", 0.1667, 0.6667, 0.1291], ["C", 0.3333, 0.0, 0.1291], ["C", 0.1667, 0.1667, 0.1291], ["C", 0.3333, 0.5, 0.1291], ["C", 0.5, 0.8333, 0.1291], ["C", 0.5, 0.3333, 0.1291], ["C", 0.6667, 0.6667, 0.1291], ["C", 0.8333, 0.0, 0.1291], ["C", 0.6667, 0.1667, 0.1291], ["C", 0.8333, 0.5, 0.1291], ["C", 0.0, 0.8333, 0.1291], ["C", 0.0, 0.3333, 0.1291], ["Si", 0.1667, 0.6667, 0.1721], ["Si", 0.3333, 0.0, 0.1721], ["Si", 0.1667, 0.1667, 0.1721], ["Si", 0.3333, 0.5, 0.1721], ["Si", 0.5, 0.8333, 0.1721], ["Si", 0.5, 0.3333, 0.1721], ["Si", 0.6667, 0.6667, 0.1721], ["Si", 0.8333, 0.0, 0.1721], ["Si", 0.6667, 0.1667, 0.1721], ["Si", 0.8333, 0.5, 0.1721], ["Si", 0.0, 0.8333, 0.1721], ["Si", 0.0, 0.3333, 0.1721], ["C", 1.0, 0.5, 0.1863], ["C", 0.1667, 0.8333, 0.1863], ["C", 0.0, 0.0, 0.1863], ["C", 0.1667, 0.3333, 0.1863], ["C", 0.3333, 0.6667, 0.1863], ["C", 0.3333, 0.1667, 0.1863], ["C", 0.5, 0.5, 0.1863], ["C", 0.6667, 0.8333, 0.1863], ["C", 0.5, 1.0, 0.1863], ["C", 0.6667, 0.3333, 0.1863], ["C", 0.8333, 0.6667, 0.1863], ["C", 0.8333, 0.1667, 0.1863], ["Si", 1.0, 0.5, 0.2295], ["Si", 0.1667, 0.8333, 0.2295], ["Si", 0.0, 0.0, 0.2295], ["Si", 0.1667, 0.3333, 0.2295], ["Si", 0.3333, 0.6667, 0.2295], ["Si", 0.3333, 0.1667, 0.2295], ["Si", 0.5, 0.5, 0.2295], ["Si", 0.6667, 0.8333, 0.2295], ["Si", 0.5, 1.0, 0.2295], ["Si", 0.6667, 0.3333, 0.2295], ["Si", 0.8333, 0.6667, 0.2295], ["Si", 0.8333, 0.1667, 0.2295], ["C", 0.1667, 0.6667, 0.2438], ["C", 0.3333, 0.0, 0.2438], ["C", 0.1667, 0.1667, 0.2438], ["C", 0.3333, 0.5, 0.2438], ["C", 0.5, 0.8333, 0.2438], ["C", 0.5, 0.3333, 0.2438], ["C", 0.6667, 0.6667, 0.2438], ["C", 0.8333, 0.0, 0.2438], ["C", 0.6667, 0.1667, 0.2438], ["C", 0.8333, 0.5, 0.2438], ["C", 0.0, 0.8333, 0.2438], ["C", 0.0, 0.3333, 0.2438], ["H", 0.1667, 0.6667, 0.2682], ["H", 0.3333, 0.0, 0.2682], ["H", 0.1667, 0.1667, 0.2682], ["H", 0.3333, 0.5, 0.2682], ["H", 0.5, 0.8333, 0.2682], ["H", 0.5, 0.3333, 0.2682], ["H", 0.6667, 0.6667, 0.2682], ["H", 0.8333, 0.0, 0.2682], ["H", 0.6667, 0.1667, 0.2682], ["H", 0.8333, 0.5, 0.2682], ["H", 0.0, 0.8333, 0.2682], ["H", 0.0, 0.3333, 0.2682], ["N", 0.1214, 0.7354, 0.8425], ["O", 0.802, 0.6498, 0.8586], ["Ti", 0.1685, 0.8312, 0.8822], ["O", 0.768, 0.2963, 0.7736], ["Ti", 0.6488, 0.1847, 0.9384], ["N", 0.6701, 0.5388, 0.9089], ["Ti", 0.3787, 0.422, 0.7484], ["Ti", 0.4195, 0.1227, 0.8747], ["Ti", 0.6502, 0.088, 0.7624], ["N", 0.0001, 0.9981, 0.6651], ["O", 0.4905, 0.5758, 0.7693], ["Ho", 0.9943, 0.1687, 0.7001], ["O", 0.8218, 0.5403, 0.7234], ["O", 0.6704, 0.8243, 0.6615], ["N", 0.8107, 0.3873, 0.9017], ["Ti", 0.2633, 0.7013, 0.825], ["Ti", 0.4805, 0.3881, 0.8228], ["O", 0.3097, 0.8024, 0.9037], ["O", 0.149, 0.4977, 0.9126], ["Ti", 0.717, 0.4324, 0.7613], ["N", 0.6673, 0.3509, 0.9593], ["Ti", 0.3749, 0.1565, 0.7439], ["O", 0.4581, 0.7919, 0.8102], ["O", 0.2076, 0.3881, 0.7657], ["O", 0.3426, 0.1909, 0.9607], ["N", 0.532, 0.3434, 0.7353], ["Ti", 0.8335, 0.8315, 0.9427], ["O", 0.9572, 0.818, 0.7643], ["O", 0.2913, 0.3298, 0.839], ["O", 0.7865, 0.8347, 0.8049], ["Ti", 0.1781, 0.675, 0.9372], ["O", 0.2075, 0.6433, 0.7863], ["O", 0.6562, 0.6783, 0.7081], ["N", 0.3399, 0.6756, 0.9608], ["Ti", 0.8243, 0.2691, 0.8232], ["O", 0.961, 0.0939, 0.7704], ["N", 0.6639, 0.8815, 0.8596], ["O", 0.6652, 0.3139, 0.6622], ["O", 0.4963, 0.518, 0.6612], ["Ho", 0.1416, 0.2308, 0.8009], ["O", 0.014, 0.5083, 0.6615], ["O", 0.4398, 0.968, 0.8605], ["N", 0.5329, 0.5522, 0.8493], ["N", 0.1638, 0.6754, 0.7188], ["O", 0.709, 0.1422, 0.7219], ["Ti", 0.3626, 0.484, 0.8719], ["Ho", 0.4138, 0.7273, 0.7591], ["O", 0.3513, 0.2551, 0.782], ["Ti", 0.5206, 0.3865, 0.9335], ["O", 0.3313, 0.9955, 0.7124], ["Ti", 0.1928, 0.028, 0.6902], ["Ti", 0.0213, 0.3366, 0.9383], ["O", 0.5152, 0.2029, 0.911], ["O", 0.3614, 0.3596, 0.9037], ["O", 0.4709, 0.0506, 0.7635], ["Ti", 0.5092, 0.8747, 0.8869], ["Ti", 0.5013, 0.6819, 0.6895], ["N", 0.8263, 0.1604, 0.6635], ["Ti", 0.8461, 0.9128, 0.7625], ["Ho", 0.0337, 0.4432, 0.7635], ["N", 0.6696, 0.8201, 0.9595], ["Ti", 0.3118, 0.8228, 0.6934], ["N", 0.1487, 0.314, 0.9606], ["Ti", 0.8577, 0.5311, 0.9315], ["Ho", 0.8917, 0.6808, 0.8128], ["O", 0.8507, 0.9477, 0.7192], ["Ti", 0.8301, 0.0636, 0.8886], ["Ti", 0.6709, 0.1484, 0.6815], ["O", 0.0019, 0.3328, 0.8078], ["O", 0.5239, 0.035, 0.9623], ["O", 0.8416, 0.4412, 0.8383], ["N", 0.2231, 0.0296, 0.8837], ["O", 0.1742, 0.821, 0.9621], ["O", 0.1948, 0.852, 0.6619], ["O", 0.8182, 0.6631, 0.6614], ["N", 0.4867, 0.6774, 0.8977], ["N", 0.5384, 0.2919, 0.8489], ["Ti", 0.1463, 0.5108, 0.6883], ["O", 0.1523, 0.3488, 0.6639], ["O", 0.0302, 0.3743, 0.7166], ["Ti", 0.6537, 0.8917, 0.8169], ["O", 0.6514, 0.9085, 0.7645], ["O", 0.929, 0.5735, 0.773], ["O", 0.6555, 0.0332, 0.9077], ["O", 0.5044, 0.0003, 0.6615], ["Ti", 0.6699, 0.7042, 0.8768], ["Ti", 0.7059, 0.4459, 0.8735], ["N", 0.999, 0.5103, 0.9593], ["N", 0.9904, 0.1862, 0.9083], ["O", 0.4755, 0.8208, 0.7116], ["O", 0.84, 0.6758, 0.9625], ["O", 0.3574, 0.5296, 0.7153], ["N", 0.4961, 0.5046, 0.9616], ["O", 0.6937, 0.0806, 0.8078], ["O", 0.9938, 0.9867, 0.9613], ["O", 0.247, 0.5574, 0.8508], ["O", 0.3211, 0.1581, 0.6613], ["Ho", 0.0266, 0.5004, 0.8732], ["O", 0.8333, 0.8757, 0.9022], ["Ti", 0.9958, 0.7009, 0.7351], ["Ti", 0.4858, 0.6588, 0.9419], ["Ti", 0.8477, 0.8319, 0.6872], ["N", 0.2224, 0.1613, 0.721], ["N", 0.3257, 0.6716, 0.6648], ["O", 0.8609, 0.1987, 0.857], ["O", 0.8249, 0.1965, 0.9607], ["Ho", 0.1758, 0.1542, 0.9256], ["Ho", 0.6386, 0.4734, 0.6912], ["N", 0.0244, 0.6791, 0.9075], ["O", 0.0114, 0.8293, 0.7059], ["O", 0.6619, 0.4864, 0.7952]]}, "structure_after_r2scan": {"lattice_angstrom": [[9.228, 5.328, 0.0], [-9.228, 5.328, 0.0], [0.0, 0.0, 43.89]], "sites_fractional": [["Si", 0.9988, 0.4992, 0.6235], ["Si", 0.1699, 0.8337, 0.625], ["Si", 0.0002, 0.9987, 0.6259], ["Si", 0.1637, 0.334, 0.6257], ["Si", 0.3303, 0.6645, 0.6256], ["Si", 0.3308, 0.1645, 0.6248], ["Si", 0.4975, 0.5016, 0.6245], ["Si", 0.6665, 0.8311, 0.6245], ["Si", 0.4985, 0.9969, 0.624], ["Si", 0.6656, 0.3279, 0.6244], ["Si", 0.8306, 0.6643, 0.6245], ["Si", 0.8329, 0.1637, 0.6245], ["C", 0.166, 0.6663, 0.6102], ["C", 0.3339, 0.0001, 0.6099], ["C", 0.1652, 0.1673, 0.6112], ["C", 0.3304, 0.4986, 0.6107], ["C", 0.4986, 0.8305, 0.6108], ["C", 0.4996, 0.3331, 0.6116], ["C", 0.6655, 0.6653, 0.6096], ["C", 0.8334, 0.9976, 0.6106], ["C", 0.6655, 0.1636, 0.6099], ["C", 0.8309, 0.4974, 0.6107], ["C", 0.0005, 0.8316, 0.6113], ["C", 0.9983, 0.3321, 0.6101], ["Si", 0.1669, 0.6669, 0.5672], ["Si", 0.3334, 1.0, 0.5671], ["Si", 0.166, 0.1669, 0.5676], ["Si", 0.3325, 0.4997, 0.5674], ["Si", 0.4995, 0.8324, 0.5673], ["Si", 0.4999, 0.3333, 0.5675], ["Si", 0.6665, 0.6666, 0.567], ["Si", 0.8335, 0.9994, 0.5674], ["Si", 0.6664, 0.166, 0.5669], ["Si", 0.8327, 0.4995, 0.5672], ["Si", 0.0002, 0.8331, 0.5676], ["Si", 0.9998, 0.3328, 0.5672], ["C", 0.1667, 0.5, 0.5528], ["C", 0.3333, 0.8333, 0.5528], ["C", 0.1667, 1.0, 0.5528], ["C", 0.3333, 0.3333, 0.5528], ["C", 0.5, 0.6667, 0.5528], ["C", 0.5, 0.1667, 0.5528], ["C", 0.6667, 0.5, 0.5528], ["C", 0.8333, 0.8333, 0.5528], ["C", 0.6667, 1.0, 0.5528], ["C", 0.8333, 0.3333, 0.5528], ["C", 0.0, 0.6667, 0.5528], ["C", 0.0, 0.1667, 0.5528], ["Si", 0.1667, 0.5, 0.5097], ["Si", 0.3333, 0.8333, 0.5097], ["Si", 0.1667, 1.0, 0.5097], ["Si", 0.3333, 0.3333, 0.5097], ["Si", 0.5, 0.6667, 0.5097], ["Si", 0.5, 0.1667, 0.5097], ["Si", 0.6667, 0.5, 0.5097], ["Si", 0.8333, 0.8333, 0.5097], ["Si", 0.6667, 1.0, 0.5097], ["Si", 0.8333, 0.3333, 0.5097], ["Si", 0.0, 0.6667, 0.5097], ["Si", 0.0, 0.1667, 0.5097], ["C", 0.1667, 0.6667, 0.4953], ["C", 0.3333, 0.0, 0.4953], ["C", 0.1667, 0.1667, 0.4953], ["C", 0.3333, 0.5, 0.4953], ["C", 0.5, 0.8333, 0.4953], ["C", 0.5, 0.3333, 0.4953], ["C", 0.6667, 0.6667, 0.4953], ["C", 0.8333, 0.0, 0.4953], ["C", 0.6667, 0.1667, 0.4953], ["C", 0.8333, 0.5, 0.4953], ["C", 0.0, 0.8333, 0.4953], ["C", 0.0, 0.3333, 0.4953], ["Si", 0.1667, 0.6667, 0.4523], ["Si", 0.3333, 0.0, 0.4523], ["Si", 0.1667, 0.1667, 0.4523], ["Si", 0.3333, 0.5, 0.4523], ["Si", 0.5, 0.8333, 0.4523], ["Si", 0.5, 0.3333, 0.4523], ["Si", 0.6667, 0.6667, 0.4523], ["Si", 0.8333, 0.0, 0.4523], ["Si", 0.6667, 0.1667, 0.4523], ["Si", 0.8333, 0.5, 0.4523], ["Si", 0.0, 0.8333, 0.4523], ["Si", 0.0, 0.3333, 0.4523], ["C", 1.0, 0.5, 0.4381], ["C", 0.1667, 0.8333, 0.4381], ["C", 0.0, 0.0, 0.4381], ["C", 0.1667, 0.3333, 0.4381], ["C", 0.3333, 0.6667, 0.4381], ["C", 0.3333, 0.1667, 0.4381], ["C", 0.5, 0.5, 0.4381], ["C", 0.6667, 0.8333, 0.4381], ["C", 0.5, 1.0, 0.4381], ["C", 0.6667, 0.3333, 0.4381], ["C", 0.8333, 0.6667, 0.4381], ["C", 0.8333, 0.1667, 0.4381], ["Si", 1.0, 0.5, 0.3949], ["Si", 0.1667, 0.8333, 0.3949], ["Si", 0.0, 0.0, 0.3949], ["Si", 0.1667, 0.3333, 0.3949], ["Si", 0.3333, 0.6667, 0.3949], ["Si", 0.3333, 0.1667, 0.3949], ["Si", 0.5, 0.5, 0.3949], ["Si", 0.6667, 0.8333, 0.3949], ["Si", 0.5, 1.0, 0.3949], ["Si", 0.6667, 0.3333, 0.3949], ["Si", 0.8333, 0.6667, 0.3949], ["Si", 0.8333, 0.1667, 0.3949], ["C", 0.1667, 0.6667, 0.3805], ["C", 0.3333, 0.0, 0.3805], ["C", 0.1667, 0.1667, 0.3805], ["C", 0.3333, 0.5, 0.3805], ["C", 0.5, 0.8333, 0.3805], ["C", 0.5, 0.3333, 0.3805], ["C", 0.6667, 0.6667, 0.3805], ["C", 0.8333, 0.0, 0.3805], ["C", 0.6667, 0.1667, 0.3805], ["C", 0.8333, 0.5, 0.3805], ["C", 0.0, 0.8333, 0.3805], ["C", 0.0, 0.3333, 0.3805], ["H", 0.1667, 0.6667, 0.3562], ["H", 0.3333, 0.0, 0.3562], ["H", 0.1667, 0.1667, 0.3562], ["H", 0.3333, 0.5, 0.3562], ["H", 0.5, 0.8333, 0.3562], ["H", 0.5, 0.3333, 0.3562], ["H", 0.6667, 0.6667, 0.3562], ["H", 0.8333, 0.0, 0.3562], ["H", 0.6667, 0.1667, 0.3562], ["H", 0.8333, 0.5, 0.3562], ["H", 0.0, 0.8333, 0.3562], ["H", 0.0, 0.3333, 0.3562], ["Si", 0.0009, 0.5018, 0.999], ["Si", 0.17, 0.8314, 0.999], ["Si", 0.002, 1.0, 0.0001], ["Si", 0.1652, 0.331, 0.9991], ["Si", 0.3338, 0.6666, 0.0001], ["Si", 0.3355, 0.1704, 0.9982], ["Si", 0.4984, 0.4991, 0.0006], ["Si", 0.6672, 0.8324, 0.9994], ["Si", 0.5034, 0.0051, 0.9996], ["Si", 0.6667, 0.337, 0.9993], ["Si", 0.8346, 0.6669, 0.0007], ["Si", 0.8327, 0.1725, 0.999], ["C", 0.1673, 0.6662, 0.0145], ["C", 0.3345, 0.0019, 0.0127], ["C", 0.1676, 0.1656, 0.0138], ["C", 0.3322, 0.4991, 0.0143], ["C", 0.502, 0.8361, 0.0134], ["C", 0.5002, 0.3338, 0.0142], ["C", 0.6676, 0.667, 0.0145], ["C", 0.8343, 0.0029, 0.0125], ["C", 0.6678, 0.1705, 0.0144], ["C", 0.8342, 0.5012, 0.0139], ["C", 0.0024, 0.8337, 0.0138], ["C", 0.9999, 0.3348, 0.0139], ["Si", 0.1665, 0.6661, 0.0573], ["Si", 0.3334, 0.0004, 0.0566], ["Si", 0.1669, 0.1663, 0.057], ["Si", 0.3326, 0.4994, 0.0572], ["Si", 0.5004, 0.8339, 0.057], ["Si", 0.4999, 0.3331, 0.0572], ["Si", 0.6666, 0.6665, 0.0574], ["Si", 0.8334, 0.0008, 0.0567], ["Si", 0.6669, 0.1676, 0.0572], ["Si", 0.8334, 0.4999, 0.0572], ["Si", 0.0008, 0.8334, 0.0571], ["Si", 0.9999, 0.3338, 0.057], ["C", 0.1667, 0.5, 0.0716], ["C", 0.3333, 0.8333, 0.0716], ["C", 0.1667, 1.0, 0.0716], ["C", 0.3333, 0.3333, 0.0716], ["C", 0.5, 0.6667, 0.0716], ["C", 0.5, 0.1667, 0.0716], ["C", 0.6667, 0.5, 0.0716], ["C", 0.8333, 0.8333, 0.0716], ["C", 0.6667, 1.0, 0.0716], ["C", 0.8333, 0.3333, 0.0716], ["C", 0.0, 0.6667, 0.0716], ["C", 0.0, 0.1667, 0.0716], ["Si", 0.1667, 0.5, 0.1147], ["Si", 0.3333, 0.8333, 0.1147], ["Si", 0.1667, 1.0, 0.1147], ["Si", 0.3333, 0.3333, 0.1147], ["Si", 0.5, 0.6667, 0.1147], ["Si", 0.5, 0.1667, 0.1147], ["Si", 0.6667, 0.5, 0.1147], ["Si", 0.8333, 0.8333, 0.1147], ["Si", 0.6667, 1.0, 0.1147], ["Si", 0.8333, 0.3333, 0.1147], ["Si", 0.0, 0.6667, 0.1147], ["Si", 0.0, 0.1667, 0.1147], ["C", 0.1667, 0.6667, 0.1291], ["C", 0.3333, 0.0, 0.1291], ["C", 0.1667, 0.1667, 0.1291], ["C", 0.3333, 0.5, 0.1291], ["C", 0.5, 0.8333, 0.1291], ["C", 0.5, 0.3333, 0.1291], ["C", 0.6667, 0.6667, 0.1291], ["C", 0.8333, 0.0, 0.1291], ["C", 0.6667, 0.1667, 0.1291], ["C", 0.8333, 0.5, 0.1291], ["C", 0.0, 0.8333, 0.1291], ["C", 0.0, 0.3333, 0.1291], ["Si", 0.1667, 0.6667, 0.1721], ["Si", 0.3333, 0.0, 0.1721], ["Si", 0.1667, 0.1667, 0.1721], ["Si", 0.3333, 0.5, 0.1721], ["Si", 0.5, 0.8333, 0.1721], ["Si", 0.5, 0.3333, 0.1721], ["Si", 0.6667, 0.6667, 0.1721], ["Si", 0.8333, 0.0, 0.1721], ["Si", 0.6667, 0.1667, 0.1721], ["Si", 0.8333, 0.5, 0.1721], ["Si", 0.0, 0.8333, 0.1721], ["Si", 0.0, 0.3333, 0.1721], ["C", 1.0, 0.5, 0.1863], ["C", 0.1667, 0.8333, 0.1863], ["C", 0.0, 0.0, 0.1863], ["C", 0.1667, 0.3333, 0.1863], ["C", 0.3333, 0.6667, 0.1863], ["C", 0.3333, 0.1667, 0.1863], ["C", 0.5, 0.5, 0.1863], ["C", 0.6667, 0.8333, 0.1863], ["C", 0.5, 1.0, 0.1863], ["C", 0.6667, 0.3333, 0.1863], ["C", 0.8333, 0.6667, 0.1863], ["C", 0.8333, 0.1667, 0.1863], ["Si", 1.0, 0.5, 0.2295], ["Si", 0.1667, 0.8333, 0.2295], ["Si", 0.0, 0.0, 0.2295], ["Si", 0.1667, 0.3333, 0.2295], ["Si", 0.3333, 0.6667, 0.2295], ["Si", 0.3333, 0.1667, 0.2295], ["Si", 0.5, 0.5, 0.2295], ["Si", 0.6667, 0.8333, 0.2295], ["Si", 0.5, 1.0, 0.2295], ["Si", 0.6667, 0.3333, 0.2295], ["Si", 0.8333, 0.6667, 0.2295], ["Si", 0.8333, 0.1667, 0.2295], ["C", 0.1667, 0.6667, 0.2438], ["C", 0.3333, 0.0, 0.2438], ["C", 0.1667, 0.1667, 0.2438], ["C", 0.3333, 0.5, 0.2438], ["C", 0.5, 0.8333, 0.2438], ["C", 0.5, 0.3333, 0.2438], ["C", 0.6667, 0.6667, 0.2438], ["C", 0.8333, 0.0, 0.2438], ["C", 0.6667, 0.1667, 0.2438], ["C", 0.8333, 0.5, 0.2438], ["C", 0.0, 0.8333, 0.2438], ["C", 0.0, 0.3333, 0.2438], ["H", 0.1667, 0.6667, 0.2682], ["H", 0.3333, 0.0, 0.2682], ["H", 0.1667, 0.1667, 0.2682], ["H", 0.3333, 0.5, 0.2682], ["H", 0.5, 0.8333, 0.2682], ["H", 0.5, 0.3333, 0.2682], ["H", 0.6667, 0.6667, 0.2682], ["H", 0.8333, 0.0, 0.2682], ["H", 0.6667, 0.1667, 0.2682], ["H", 0.8333, 0.5, 0.2682], ["H", 0.0, 0.8333, 0.2682], ["H", 0.0, 0.3333, 0.2682], ["N", 0.1253, 0.7208, 0.842], ["O", 0.7963, 0.6274, 0.8577], ["Ti", 0.1719, 0.8213, 0.8818], ["O", 0.7738, 0.2809, 0.7732], ["Ti", 0.6511, 0.1786, 0.9379], ["N", 0.6699, 0.5246, 0.9086], ["Ti", 0.3737, 0.3972, 0.7497], ["Ti", 0.419, 0.119, 0.8747], ["Ti", 0.6506, 0.0707, 0.7624], ["N", 0.0008, 0.9931, 0.6655], ["O", 0.4644, 0.535, 0.777], ["Ho", 0.9919, 0.1625, 0.6984], ["O", 0.8196, 0.5294, 0.7234], ["O", 0.6674, 0.8204, 0.6622], ["N", 0.8155, 0.3758, 0.9024], ["Ti", 0.2598, 0.679, 0.8232], ["Ti", 0.4814, 0.3855, 0.8214], ["O", 0.3083, 0.7887, 0.9031], ["O", 0.1472, 0.488, 0.9123], ["Ti", 0.7203, 0.416, 0.7606], ["N", 0.6661, 0.3441, 0.9591], ["Ti", 0.3769, 0.1398, 0.7434], ["O", 0.4556, 0.7777, 0.8106], ["O", 0.1904, 0.348, 0.7621], ["O", 0.3412, 0.1867, 0.9609], ["N", 0.5352, 0.3303, 0.7357], ["Ti", 0.835, 0.8284, 0.9423], ["O", 0.9601, 0.8039, 0.7653], ["O", 0.2929, 0.3197, 0.8385], ["O", 0.7743, 0.803, 0.8047], ["Ti", 0.1805, 0.6695, 0.9374], ["O", 0.2123, 0.6184, 0.7843], ["O", 0.6659, 0.6793, 0.7088], ["N", 0.3395, 0.6685, 0.9607], ["Ti", 0.8317, 0.2541, 0.8226], ["O", 0.9482, 0.0666, 0.7765], ["N", 0.6623, 0.8678, 0.8593], ["O", 0.6642, 0.3123, 0.6627], ["O", 0.4973, 0.5142, 0.6619], ["Ho", 0.1429, 0.2138, 0.8005], ["O", 0.0051, 0.5023, 0.6611], ["O", 0.4442, 0.9684, 0.8616], ["N", 0.5276, 0.546, 0.8485], ["N", 0.1618, 0.6664, 0.7182], ["O", 0.7083, 0.1293, 0.7216], ["Ti", 0.3577, 0.4704, 0.8715], ["Ho", 0.4206, 0.7029, 0.759], ["O", 0.348, 0.2331, 0.7821], ["Ti", 0.5208, 0.3785, 0.9337], ["O", 0.3334, 0.9868, 0.7125], ["Ti", 0.1936, 0.0206, 0.69], ["Ti", 0.0208, 0.3304, 0.9381], ["O", 0.5181, 0.197, 0.9107], ["O", 0.3585, 0.347, 0.9035], ["O", 0.4736, 0.0366, 0.7643], ["Ti", 0.5116, 0.8667, 0.8855], ["Ti", 0.5053, 0.6793, 0.6896], ["N", 0.8263, 0.1574, 0.6637], ["Ti", 0.8455, 0.8936, 0.763], ["Ho", 0.0341, 0.4257, 0.7629], ["N", 0.6701, 0.8144, 0.9595], ["Ti", 0.3114, 0.8125, 0.6935], ["N", 0.1477, 0.3099, 0.9607], ["Ti", 0.859, 0.5235, 0.9311], ["Ho", 0.8886, 0.6616, 0.8119], ["O", 0.861, 0.948, 0.7205], ["Ti", 0.831, 0.05, 0.8887], ["Ti", 0.6709, 0.1453, 0.6817], ["O", 0.0106, 0.3225, 0.8077], ["O", 0.5253, 0.031, 0.9622], ["O", 0.8422, 0.422, 0.8385], ["N", 0.2223, 0.0195, 0.8849], ["O", 0.1757, 0.8139, 0.9621], ["O", 0.1943, 0.8462, 0.6623], ["O", 0.8168, 0.6579, 0.6619], ["N", 0.4888, 0.6675, 0.8977], ["N", 0.5375, 0.289, 0.8488], ["Ti", 0.1361, 0.5015, 0.6864], ["O", 0.1509, 0.3446, 0.6635], ["O", 0.0293, 0.3673, 0.7155], ["Ti", 0.6527, 0.8745, 0.8164], ["O", 0.6487, 0.888, 0.7649], ["O", 0.9339, 0.5593, 0.7724], ["O", 0.6561, 0.0202, 0.9076], ["O", 0.5053, 0.9976, 0.6619], ["Ti", 0.6671, 0.6894, 0.876], ["Ti", 0.7067, 0.4302, 0.8731], ["N", 0.9993, 0.5048, 0.959], ["N", 0.9858, 0.1721, 0.9097], ["O", 0.4741, 0.8102, 0.7126], ["O", 0.8401, 0.673, 0.9623], ["O", 0.3821, 0.5299, 0.7193], ["N", 0.4967, 0.5003, 0.9612], ["O", 0.6955, 0.0652, 0.8076], ["O", 0.9943, 0.982, 0.9615], ["O", 0.2416, 0.5399, 0.8508], ["O", 0.3205, 0.1547, 0.6619], ["Ho", 0.0275, 0.4938, 0.873], ["O", 0.8313, 0.8623, 0.9015], ["Ti", 0.996, 0.6869, 0.7351], ["Ti", 0.4871, 0.654, 0.9417], ["Ti", 0.8517, 0.8258, 0.6883], ["N", 0.2244, 0.1489, 0.722], ["N", 0.3248, 0.6627, 0.6656], ["O", 0.8651, 0.1834, 0.8567], ["O", 0.8253, 0.1933, 0.9612], ["Ho", 0.1769, 0.1481, 0.9262], ["Ho", 0.6374, 0.4696, 0.6917], ["N", 0.0248, 0.671, 0.9069], ["O", 0.0105, 0.8207, 0.7067], ["O", 0.6695, 0.4731, 0.7947]]}, "definitions": "The barrier for holes is the channel's valence edge less the insulator's, and that for electrons is the insulator's conduction edge less the channel's. By our own rule, the glass's valence edge passes over one filled level for every 20 anions, which in oxides usually puts it 0.2 to 0.7 eV under the highest, and with nitrogen can put it further. Its conduction edge passes over up to as many empty levels that are spread over fewer than ten atoms.", "run_times": ["r²SCAN and HSE06 on the channel's crystal in our DFT code (8 atoms): 8 s on 16 vCPUs (Intel Xeon).", "melt, quench and vibrations of the glass with PET-MAD, 6 runs (106 atoms): 894 to 1,368 s each on 4 vCPUs (AMD EPYC, Intel Xeon).", "r²SCAN relaxation of the glass in our DFT code, 6 runs (106 atoms): 441 to 1,061 s each on 16 vCPUs (AMD EPYC, Intel Xeon).", "levels of the glass in our DFT code, once with HSE06 and twice with dielectric-dependent PBE0, 6 runs (106 atoms): 370 to 602 s each on 16 vCPUs (AMD EPYC, Intel Xeon).", "melt and quench of the insulator on the channel with PET-MAD, 10 runs (279 atoms): 581 to 1,340 s each on 16 vCPUs (AMD EPYC, Intel Xeon).", "r²SCAN relaxation of the stack in our DFT code, 10 runs (375 atoms): 239 to 517 s each on 16 vCPUs (AMD EPYC, Intel Xeon)."]}